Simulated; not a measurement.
{"formula": "EuMg(CO3)2", "space_group": "R-3", "property": "band gap", "method": {"name": "HSE06, without phonons or spin–orbit coupling", "program": "our DFT code", "known_error": "In our tests on three rock-salt chalcogenides of divalent europium, HSE06's gap was 1 to 1.5 eV narrower than the measured one, and we have no test on its other compounds."}, "notes": ["The least direct gap is taken within one spin.", "With divalent europium this gap depends on the code: VASP's is usually about 0.3 eV narrower than our DFT code's.", "HSE06 with spin–orbit coupling isn't set up here for magnets.", "Coordinates of k are in the reciprocal axes of the conventional cell.", "The remaining notes are on the crystal's structure and ground state.", "r²SCAN can make the volume of a compound of divalent Eu 5% too small.", "r²SCAN puts europium's filled 4f states too high, so the real gap may be much wider than r²SCAN's.", "r²SCAN can choose the wrong magnetic order, or give one to a crystal that really has none."], "caution": "The crystal's structure or ground state is in some doubt; see the notes after the results.", "values": {"band_gap_eV": 3.33, "gap_type": "indirect, but nearly direct", "valence_top_at": "zone-boundary point k = (0.5, 0, 0.5)", "conduction_bottom_at": "zone-boundary point k = (0, 0, 1.5)", "least_direct_gap_eV": 3.35, "least_direct_gap_at": "zone-boundary point k = (0, 0, 1.5)", "band_gap_with_spin_orbit_eV": null}, "structure": {"cell": {"a": 4.91, "c": 16.433}, "sites": [["Eu", "3a", 0, 0, 0], ["Mg", "3b", 0, 0, 0.5], ["C", "6c", 0, 0, 0.2398], ["O", "18f", 0.0467, 0.4401, 0.9081]], "relaxed_in": "r²SCAN", "starting_structure": "a calculated one from the Open Quantum Materials Database"}, "ground_state": {"method": "r²SCAN", "program": "our DFT code", "energy_above_hull_meV_per_atom": 13, "band_gap_eV": 1.08, "magnetic_order": "ferromagnetic", "kind_of_order_is_decided_in_this_method": false}, "notes_on_the_results": {"notes": ["Both edges belong to the majority spin.", "The remaining notes are on the crystal's structure and ground state.", "The magnetic order is undecided, since the lowest states are too close to rank with confidence.", "The gap depends on the order: in r²SCAN and on the same k-points, another state, with opposed spins and no net moment, has a gap that is 0.11 eV wider."]}, "run_times": {"this_property": ["Our DFT code, HSE06 single point with band energies (10 atoms, 81 k-points, bands at 4 k-points, spin-polarised): 17 s on 16 vCPUs (AMD EPYC)."]}}